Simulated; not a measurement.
{"formula": "K3Sn(HF2)F6", "space_group": "C2/c", "property": "effective masses", "method": {"name": "r²SCAN without spin–orbit coupling or phonons, as the bare bands' conductivity masses, averaged over each edge's carriers at 300 K", "program": "The DFT code and BoltzTraP2 26.3.1", "known_error": "We have no test on bands as narrow as its holes', whose masses depend strongly on the functional, and whose real carriers often hop as small polarons, while in our tests the electrons' masses of 12 semiconductors were 8% off HSE06's."}, "notes": ["A carrier's mass is the harmonic mean over directions.", "The distance to the next band is the least at one k-point, among the states within 0.1 eV of the edge.", "Values are capped at 50 mₑ. A heavier mass is only rough, and the interpolation's noise can make it far too light.", "Coordinates of k are in the reciprocal axes of the conventional cell.", "The remaining notes are on the crystal's structure and ground state.", "The gap of a halide in r²SCAN is typically 25 to 35% too narrow, by our tests."], "values": {"electron_mass_mₑ": 0.82, "electron_masses_by_direction_mₑ": {"at 3° from the normal to the ab plane": 0.77, "at 3° from a": 0.82, "along b": 0.87}, "electron_density_of_states_mass_mₑ": 0.8, "effective_density_of_conduction_states_at_300_K_per_cm3": 1.8e+19, "conduction_bottom_at": "Γ", "distance_to_the_next_conduction_band_eV": 0.89, "hole_mass_mₑ": 16, "hole_masses_by_direction_mₑ": {"along c": 5.5, "along b": "over 50", "normal to the bc plane": "over 50"}, "hole_density_of_states_mass_mₑ": 16, "effective_density_of_valence_states_at_300_K_per_cm3": 1.7e+21, "valence_top_at": "zone-boundary point k = (0.5, 0.5, 0)", "distance_to_the_next_valence_band_eV": 0.01}, "structure": {"cell": {"a": 8.911, "b": 13.764, "c": 6.835, "beta": 86.55}, "sites": [["K", "4e", 0, 0.1502, 0.25], ["K", "8f", 0.2196, 0.3988, 0.2865], ["Sn", "4e", 0, 0.6798, 0.25], ["H", "4a", 0, 0, 0], ["F", "4e", 0, 0.5369, 0.25], ["F", "4e", 0, 0.8231, 0.25], ["F", "8f", 0.0365, 0.3179, 0.0335], ["F", "8f", 0.1249, 0.0149, 0.0046], ["F", "8f", 0.2181, 0.3168, 0.6794]], "relaxed_in": "r²SCAN", "starting_structure": "a measured one from the Crystallography Open Database"}, "ground_state": {"method": "r²SCAN", "program": "dft", "energy_above_hull_meV_per_atom": 0, "magnetic_order": "none"}, "notes_on_the_results": {"notes": ["The valence band comes within 0.02 eV of its top at Γ too.", "Holes, whose edge lies at the zone-boundary point k = (0.5, 0.5, 0): 5.50 mₑ along c, 1400 along b and over 1900 normal to the bc plane, with a harmonic mean of 16.4. Their band comes within 0.02 eV of that edge at Γ, where the gap counts as direct. Their density-of-states mass, with all bands and valleys, is 16.4 mₑ. At the edge's own wavevector, the next band lies 0.11 eV lower. Among the states within 0.1 eV of the edge, that vertical distance falls to about 0.01 eV."]}, "run_times": {"this_property": ["r²SCAN single point with band energies, 5 runs (26 atoms, 24 k-points): from 9 s (bands at 44 k-points) to 33 s (bands at 205 k-points) on 16 vCPUs (AMD EPYC), summing to 2.1 min.", "r²SCAN single point with band energies (26 atoms, 24 k-points, bands at 1 k-point): 12 s on 4 vCPUs (AMD EPYC).", "BoltzTraP2, band interpolation and Boltzmann transport (26 atoms, 12 bands, 363 irreducible k-points): 5 s on 4 vCPUs (AMD EPYC).", "Together these used 34 vCPU-minutes."]}}